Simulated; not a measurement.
{"formula": "Cs2IrO2F4", "space_group": "C2/m", "property": "Mössbauer parameters", "of": {"nucleus": "193Ir"}, "method": {"name": "r²SCAN", "program": "dft", "known_error": "These runs use the DFT code's usual PAW data, as the ground state did."}, "notes": ["The hyperfine field rests on the calculated magnetic order, leaves out its orbital and dipolar parts, which can be as large, and isn't given as a value. It has hardly been tested at this nucleus, and may be several times off.", "Spin–orbit coupling is left out, which can move the gradients at and beside Ir. In our tests it moved some heavy elements' by next to nothing, and Bi's in Bi₂Se₃ by over half.", "The gradients are those of the magnetic state, whose order, uneven filling of the orbitals or slight distortion can give a site a gradient or an asymmetry that the structure's symmetry forbids.", "The gradient at Ir depends on how its open d shell is filled, which spin–orbit coupling, left out here, can change. In our tests on four salts of Fe with nearly degenerate d orbitals, the splittings were mostly 1.6 to 3 times too large.", "Where the asymmetry is near 1, the signs and Vzz's axis say little.", "The remaining notes are on the crystal's structure and ground state.", "r²SCAN can choose the wrong magnetic order, or give one to a crystal that really has none."], "caution": "The crystal's structure or ground state is in some doubt; see the notes after the results.", "values": {"sites": {"Ir": {"isomer_shift_mm_per_s": -0.04, "quadrupole_splitting_mm_per_s": 8.97, "Vzz_1e21_V_per_m2": 51.2, "asymmetry": 0.93, "Vzz_axis": "at 89° to its shortest bond (to O)", "contact_hyperfine_field_T": null}}}, "structure": {"cell": {"a": 10.746, "b": 6.318, "c": 4.985, "beta": 90.61}, "sites": [["Cs", "4i", 0.3335, 0, 0.7022], ["Ir", "2a", 0, 0, 0], ["O", "4i", 0.1347, 0, 0.2113], ["F", "8j", 0.0758, 0.2269, 0.7876]], "relaxed_in": "r²SCAN", "starting_structure": "a calculated one from the Alexandria database"}, "ground_state": {"method": "r²SCAN", "program": "dft", "energy_above_hull_meV_per_atom": 16, "magnetic_order": "antiferromagnetic"}, "notes_on_the_results": {"notes": ["The parameters are for atoms at rest. Velocities are for the γ ray of 73 keV. The splitting has the sign of eQVzz, for the ground level's tabulated quadrupole moment Q of +751 mb (Stone, IAEA, INDC(NDS)-0833, 2021).", "At Ir the calculation gives a contact hyperfine field of size 31.9 T.", "By Löwdin's projections in the DFT code, Ir's d orbitals hold 6.53 electrons, and dxy + dx²−y² − (dxz + dyz)/2 − dz² is −0.03, with z along the axis of Vzz. These counts move charge from anions to cations, so they compare only between sites with like neighbours, and to about 0.03 electron. A positive imbalance makes Vzz more positive, but uneven p orbitals, which aren't counted, often outweigh it.", "The isomer shift is against Ir metal, from the density at the nucleus by a straight line that is fitted to the measured shifts of 7 sites. So few sites make the known error itself unsure, and five of them are complex ions, which we calculated in salts of our own choice.", "The remaining notes are on the crystal's structure and ground state.", "In r²SCAN, a gap as narrow as this crystal's is often half the real one, or less.", "We don't give the band gap with spin–orbit coupling, which is in doubt."]}, "run_times": {"this_property": ["r²SCAN single point with electric field gradients (18 atoms, 126 k-points, spin-polarised): 53 s on 16 vCPUs (Intel Xeon).", "r²SCAN single point (18 atoms, 126 k-points, spin-polarised): 57 s on 16 vCPUs (Intel Xeon).", "Together these used 29 vCPU-minutes."]}}